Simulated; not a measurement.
{"formula": "CsAl3(Se2O5)3(SeO3)2", "space_group": "P-62c", "property": "elastic stiffness", "method": {"name": "r²SCAN, from the stresses under strains of about 1% with the atoms relaxed, at 0 K", "program": "dft", "known_error": "In our tests of r²SCAN on semiconductors and insulators without moments, the bulk modulus was typically 6% from the measured one (167 crystals), and the shear modulus 4%, mostly too high (57)."}, "notes": ["The constants are the independent ones, in Voigt's notation, with x along a and y in the plane of a and b.", "The first three moduli are a polycrystal's, as Hill's means of Reuss's and Voigt's bounds, and they give the sound speeds and the Debye temperature. The hydrostatic bulk modulus is a single crystal's, in the limit of zero pressure. The minimum conductivity is Cahill's estimate of what vibrations alone would carry in the same solid fully disordered, at high temperature, and isn't the crystal's.", "An elastically stable crystal can still have unstable vibrations.", "The remaining notes are on the crystal's structure and ground state.", "The gap in r²SCAN is typically 20 to 30% too narrow, by our tests."], "structure": {"cell": {"a": 10.485, "c": 10.375}, "sites": [["Cs", "2a", 0, 0, 0], ["Al", "6g", 0.4126, 0, 0], ["Se", "4f", "1/3", "2/3", 0.0269], ["Se", "6h", 0.1394, 0.3727, 0.25], ["Se", "6h", 0.4247, 0.3695, 0.25], ["O", "6h", 0.0314, 0.7738, 0.25], ["O", "12i", 0.0279, 0.2924, 0.1241], ["O", "12i", 0.0431, 0.5627, 0.1269], ["O", "12i", 0.1986, 0.5154, 0.5493]], "relaxed_in": "r²SCAN", "starting_structure": "a measured one from the Crystallography Open Database"}, "values": {"bulk_modulus_GPa": 39.5, "shear_modulus_GPa": 26.0, "young_modulus_GPa": 64.0, "poisson_ratio": 0.23, "elastically_stable": true, "elastic_constants_GPa": {"C11": 61.2, "C12": 19.5, "C13": 21.2, "C33": 129, "C44": 25.6}, "density_g_per_cm3": 3.97, "hydrostatic_bulk_modulus_GPa": 37.4, "bulk_modulus_bounds_GPa": [37.4, 41.7], "shear_modulus_bounds_GPa": [24.9, 27.0], "universal_anisotropy_index": 0.53, "bulk_over_shear_modulus": 1.52, "young_moduli_along_x_y_z_GPa": [53.3, 53.3, 118], "linear_compressibilities_along_x_y_z_per_TPa": [11.3, 11.3, 4.04], "longitudinal_sound_speed_km_per_s": 4.32, "transverse_sound_speed_km_per_s": 2.56, "mean_sound_speed_km_per_s": 2.83, "debye_temperature_K": 342, "minimum_lattice_thermal_conductivity_W_per_m_K": 0.86}, "ground_state": {"method": "r²SCAN", "program": "dft", "energy_above_hull_meV_per_atom": 0, "magnetic_order": "none"}, "run_times": {"this_property": ["r²SCAN relaxation in a fixed cell for the elastic constants, 5 runs (66 atoms, 3×3×3 k-mesh): from 78 s (4 steps) to 4.6 min (7 steps) on 16 vCPUs (Intel Xeon), summing to 12 min."]}}